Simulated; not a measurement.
{"formula": "Ta3V2Ru", "space_group": "P4/mmm", "property": "plasma frequency and Fermi velocity", "method": {"name": "r²SCAN", "program": "The DFT code and BoltzTraP2 26.3.1", "known_error": "In our tests on 28 metals, its plasma frequencies missed the measured ones by 13% in the median and were mostly too high, most of all in the magnets Fe and FeSn, at 1.7 and 2.6 times the measured."}, "notes": ["BoltzTraP2 interpolated the bands from 528 irreducible k-points. The sums over the Fermi surface are at 300 K, without spin–orbit coupling. The plasma frequency is Drude's, unscreened. All electrons are taken to have one mean free path λ, which isn't calculated. Correlations that make electrons heavier are left out."], "values": {"plasma_frequency_eV": 5.61, "rms_fermi_velocity_1e5_m_per_s": 4.56, "resistivity_times_mean_free_path_1e-16_ohm_m2": 7.74, "lowest_plasma_frequency_eV": 4.01, "highest_plasma_frequency_eV": 6.26, "resistivity_times_mean_free_path_along_best_axis_1e-16_ohm_m2": 6.11, "resistivity_times_mean_free_path_along_worst_axis_1e-16_ohm_m2": 16.5}, "structure": {"cell": {"a": 3.135, "c": 9.528}, "sites": [["Ta", "1a", 0, 0, 0], ["Ta", "2g", 0, 0, 0.3311], ["V", "2h", 0.5, 0.5, 0.1664], ["Ru", "1d", 0.5, 0.5, 0.5]], "relaxed_in": "r²SCAN", "starting_structure": "a calculated one from the Alexandria database"}, "ground_state": {"method": "r²SCAN", "program": "dft", "energy_above_hull_meV_per_atom": 56, "magnetic_order": "none"}, "notes_on_the_results": {"notes": ["The plasma frequency is 6.26 eV in the ab plane and 4.01 along c, with a root mean square of 5.61. On their own k-mesh, these sums have 0.90 states per eV and atom at the Fermi level.", "The resistivity times λ is 6.11 × 10⁻¹⁶ Ω m² in the ab plane and 16.5 along c, with a harmonic mean of 7.74."]}, "run_times": {"this_property": ["r²SCAN single point with band energies, 4 runs (6 atoms, 486 k-points): from 11 s (bands at 90 k-points) to 23 s (bands at 320 k-points) on 4 vCPUs (AMD EPYC), summing to 71 s.", "r²SCAN single point with band energies (6 atoms, 486 k-points, bands at 528 k-points): 9 s on 16 vCPUs (AMD EPYC).", "BoltzTraP2, band interpolation and Boltzmann transport, 3 runs (6 atoms, 7 bands): from 5 s (90 irreducible k-points) to 6 s (528 irreducible k-points) on 4 vCPUs (AMD EPYC), summing to 16 s.", "Together these used 8.2 vCPU-minutes."]}}